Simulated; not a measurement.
{"formula": "Ba2Pd4ZnSb3", "space_group": "P-4m2", "property": "relaxed structure and formation energy", "method": {"name": "r²SCAN", "program": "dft", "known_error": "On compounds other than oxides and halides in our tests, it missed measured formation enthalpies by 0.06 eV per atom and volumes by 1.6% on average. Its competing phases and elements may have used any of our builds. Put on one zero, their energies agreed within 0.13 meV per atom in nine of ten, but about one magnetic run in fifty ended in another state."}, "notes": ["A learned potential took the relaxation's first steps, and DFT finished it. No distortion of lower symmetry was looked for, except any that an order of spins or orbitals brings, so the crystal may be unstable against one.", "The values with spin–orbit coupling rest on a further run, with no atom moved. All the others leave it out.", "The hull is built from a list of measured and predicted phases of these elements, in the same method. Most of those were relaxed by a learned potential and then loosely by DFT, which in a few left the potential's cell as it was.", "In our tests the cohesive energies of 22 transition metals missed by 0.4 eV per atom on average, and a compound carries its elements' errors in proportion.", "The states at the Fermi level are averaged over about 0.1 eV.", "A label such as Pd1 counts that element's sites, in the structure's order.", "Our list of phases has no other structure of this formula, so none was compared."], "values": {"formation_energy_eV_per_atom": -0.828, "energy_above_hull_meV_per_atom": 36, "cohesive_energy_eV_per_atom": 3.79, "band_gap_eV": 0.0, "states_at_fermi_level_per_eV_per_atom": 0.47, "unenhanced_sommerfeld_coefficient_mJ_per_K2_per_mol_of_atoms": 1.12, "density_g_per_cm3": 7.95, "volume_Å3_per_atom": 23.61, "magnetic_order": "none", "formation_energy_with_spin_orbit_eV_per_atom": -0.824, "band_gap_with_spin_orbit_eV": 0.0, "states_at_fermi_level_with_spin_orbit_per_eV_per_atom": 0.48, "dimensions_of_bonding": 3, "is_polar": false, "nearest_neighbours_Å": {"Pd–Sb": 2.66, "Pd–Zn": 2.66, "Ba–Pd": 3.54}, "neighbours": {"Ba": "9 Pd (4 at 3.54, 4 at 3.63 and 1 at 3.89 Å), 2 Zn at 3.56 Å and 6 Sb (2 at 3.56 and 4 at 3.58 Å) [1 more Sb at 3.99 Å]", "Pd1 and Pd2": "4 Sb at 2.71 Å, 4 Pd at 3.33 Å and 4 Ba at 3.54 Å", "Pd3": "2 Zn at 2.66 Å, 3 Sb (2 at 2.66 and 1 at 2.74 Å) and 5 Ba (4 at 3.63 and 1 at 3.89 Å)", "Zn": "4 Pd at 2.66 Å, 4 Sb at 3.33 Å and 4 Ba at 3.56 Å", "Sb1": "4 Pd at 2.66 Å, 4 Zn at 3.33 Å and 4 Ba at 3.56 Å", "Sb2": "5 Pd (4 at 2.71 and 1 at 2.74 Å) and 4 Ba at 3.58 Å [1 more Ba at 3.99 Å]"}, "lowest_mixture_of_other_formulas": [{"formula": "Ba3Pd4Sb4", "space_group": "C2/m", "share_of_atoms": 0.55, "formation_energy_eV_per_atom": -0.961, "structure_is_from": "Alexandria"}, {"formula": "BaPd2Sb2", "space_group": "P4/nmm", "share_of_atoms": 0.25, "formation_energy_eV_per_atom": -0.866, "structure_is_from": "the Materials Project"}, {"formula": "PdZn", "space_group": "P4/mmm", "share_of_atoms": 0.2, "formation_energy_eV_per_atom": -0.596, "structure_is_from": "the Materials Project"}], "energy_above_that_mixture_meV_per_atom": 36}, "structure": {"cell": {"a": 4.716, "c": 10.616}, "sites": [["Ba", "2g", 0, 0.5, 0.2491], ["Pd", "1a", 0, 0, 0], ["Pd", "1b", 0.5, 0.5, 0], ["Pd", "2g", 0, 0.5, 0.6153], ["Zn", "1c", 0.5, 0.5, 0.5], ["Sb", "1d", 0, 0, 0.5], ["Sb", "2g", 0, 0.5, 0.8737]], "relaxed_in": "r²SCAN", "before_relaxation": {"source": "a calculated one from the Alexandria database", "space_group": "P-4m2", "cell": {"a": 4.739, "c": 10.717}, "sites": [["Ba", "2g", 0, 0.5, 0.2492], ["Pd", "1a", 0, 0, 0], ["Pd", "1b", 0.5, 0.5, 0], ["Pd", "2g", 0, 0.5, 0.6172], ["Zn", "1c", 0.5, 0.5, 0.5], ["Sb", "1d", 0, 0, 0.5], ["Sb", "2g", 0, 0.5, 0.8733]]}}, "notes_on_the_results": {"notes": ["The formation energy is relative to bcc Ba, fcc Pd (ferromagnetic in r²SCAN, unlike the real metal; the moments lower that metal by about 10 meV per Pd atom), hcp Zn and rhombohedral Sb.", "No lower state came from starting with parallel or opposed spins."]}, "run_times": {"relaxation_and_ground_state": ["The learned potential PET-MAD, first guess at the structure, which DFT may not use (10 atoms): 15 s on 4 vCPUs (AMD EPYC).", "r²SCAN single point, 8 runs: from 20 s (10 atoms, 128 k-points, light settings) to 52 s (20 atoms, 64 k-points, spin-polarised, light settings) on 4 vCPUs, summing to 4.2 min.", "r²SCAN single point, 2 runs (20 atoms, 64 k-points, spin-polarised, light settings): 21 to 31 s each on 16 vCPUs (AMD EPYC).", "r²SCAN relaxation (10 atoms, 192 k-points, 5 steps): 10 s on 16 vCPUs (AMD EPYC).", "r²SCAN single point with band energies (10 atoms, 196 k-points, bands at 121 k-points): 16 s on 16 vCPUs (AMD EPYC).", "r²SCAN single point with density of states (10 atoms, 72 k-points, 576-point k-mesh for the density of states): 38 s on 4 vCPUs (AMD EPYC).", "r²SCAN+SOC single point with density of states (10 atoms, 72 k-points, 576-point k-mesh for the density of states): 40 s on 16 vCPUs (AMD EPYC).", "Together these used 52 vCPU-minutes."]}}